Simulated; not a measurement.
{"formula": "Li3OBr", "space_group": "Pm-3m", "property": "Seebeck coefficient against doping and temperature", "of": {"carriers": "holes"}, "method": {"name": "Boltzmann equation at a constant relaxation time, on HSE06's bands with spin–orbit coupling, as our own script fitted them to its levels and r²SCAN's", "program": "The DFT code and BoltzTraP2 26.3.1", "known_error": "In our only tests with gaps over 1 eV in r²SCAN, on three oxides and TiCoSb, whose gaps reach 2.2 eV, it fell short of all 14 measured coefficients, typically by a third."}, "notes": ["BoltzTraP2 interpolated the bands from 173 k-points that symmetry leaves distinct, and misses further points near the edges by about 1 meV.", "Each mass is that of one parabolic band with as many holes and the same conductivity or Seebeck coefficient.", "While one sign of carrier conducts, the coefficient depends on how the relaxation time changes with energy, and not on its length. The second set of values has scattering in proportion to the density of states, which in doped crystals missed measurements by more, nearly always falling short, and sometimes had the wrong sign.", "Doping only moves the Fermi level in the static crystal's bands, which is crude at 10²¹ per cm³. Phonon drag and polarons are left out, and whether the crystal can be so doped or so heated isn't calculated.", "The remaining notes are on the crystal's structure and ground state.", "The gap in r²SCAN is typically 20 to 30% too narrow, by our tests."], "caution": "Some of these results are doubtful; see the notes after them.", "structure": {"cell": {"a": 3.953}, "sites": [["Li", "3c", 0, 0.5, 0.5], ["O", "1b", 0.5, 0.5, 0.5], ["Br", "1a", 0, 0, 0]], "relaxed_in": "r²SCAN", "starting_structure": "a calculated one from the Materials Project"}, "values": {"net_doping_per_cm3": [1e+18, 1e+19, 1e+20, 1e+21], "seebeck_coefficient_microvolt_per_K": {"300 K": [668, 470, 282, 129], "600 K": [792, 593, 397, 214], "900 K": [856, 658, 460, 269]}, "seebeck_coefficient_with_scattering_by_density_of_states_microvolt_per_K": {"300 K": [565, 369, 186, 69], "600 K": [693, 495, 301, 132], "900 K": [766, 568, 371, 187]}, "conductivity_over_relaxation_time_1e18_per_ohm_m_s": {"300 K": [0.02, 0.2, 1.9, 18], "600 K": [0.018, 0.18, 1.7, 17], "900 K": [0.015, 0.15, 1.5, 15]}, "fermi_level_below_the_valence_band_top_eV": {"300 K": [-0.13, -0.07, 0.0, 0.09], "600 K": [-0.33, -0.21, -0.09, 0.05], "900 K": [-0.56, -0.38, -0.2, -0.01]}, "conductivity_mass_in_electron_masses": {"300 K": [1.4, 1.4, 1.5, 1.5], "600 K": [1.6, 1.6, 1.6, 1.7], "900 K": [1.8, 1.8, 1.8, 1.9]}, "seebeck_mass_in_electron_masses": {"300 K": [3.9, 3.9, 4.1, 4.9], "600 K": [5.0, 5.0, 5.1, 5.4], "900 K": [5.5, 5.5, 5.5, 5.7]}, "highest_power_factor_over_relaxation_time_1e10_W_per_m_K2_s": {"300 K": 30, "600 K": 77, "900 K": 110}, "doping_at_that_power_factor_per_cm3": {"300 K": 1e+21, "600 K": 1e+21, "900 K": 1e+21}, "seebeck_coefficient_at_that_power_factor_microvolt_per_K": {"300 K": 129, "600 K": 214, "900 K": 269}, "gap_of_these_bands_eV": 5.85}, "ground_state": {"method": "r²SCAN", "program": "dft", "energy_above_hull_meV_per_atom": 40, "magnetic_order": "none"}, "notes_on_the_results": {"notes": ["The bands are r²SCAN's, corrected by a fit to HSE06's own levels at 58 k-points. Near the edges the fit misses a point that is left out of it by about 1 meV, on average.", "The bands have a gap of 5.85 eV, against a gap of 5.15 eV in r²SCAN with spin–orbit coupling.", "Within 0.3 eV of their top, the valence bands have maxima at M (3 valleys) and at M (3 valleys, 0.05 eV lower). Valleys with a barrier of under 15 meV between them count as one.", "The highest power factor is sought among the dopings of 10¹⁷ to 10²¹ per cm³ that give the coefficient the carriers' own sign, and leave the Fermi level within 0.5 eV of the gap. At 300, 600 and 900 K it is still rising at one of those limits."]}, "run_times": {"this_property": ["r²SCAN+SOC single point with band energies, 5 runs (5 atoms, 128 k-points): from 5 s (bands at 10 k-points) to 11 s (bands at 112 k-points) on 4 vCPUs (AMD EPYC), summing to 36 s.", "Gaussian-process model of a hybrid's correction to the bands, 3 runs: 1 s each on 4 vCPUs (Intel Xeon), summing to 3 s.", "HSE06+SOC single point with band energies, 2 runs (5 atoms, 5×5×5 k-mesh, light settings): 15 s (bands at 20 k-points) and 16 s (bands at 28 k-points) on 16 vCPUs (AMD EPYC).", "BoltzTraP2, band interpolation and Boltzmann transport (5 atoms, 4 bands, 173 irreducible k-points): 6 s on 4 vCPUs (Intel Xeon).", "BoltzTraP2, band interpolation and search for valleys (5 atoms, 4 bands, 173 irreducible k-points): 3 s on 4 vCPUs (Intel Xeon).", "Together these used 11 vCPU-minutes."]}}